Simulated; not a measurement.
{"formula": "Y2O3", "space_group": "Ia-3", "property": "point defect", "of": {"defect": "interstitial Y"}, "method": {"name": "r²SCAN supercell at one k-point, searched from several starting structures in PBEsol, corrected for its size, and set against HSE06's band edges, with the energies of the states that are stable or nearly so from a larger supercell of 160 atoms", "program": "VASP 6.6.1, with our DFT code for the band edges and the permittivity, and pydefect 0.10.1 for the correction", "known_error": "This sort of defect wasn't checked systematically, but donors' levels deeper than 0.1 eV were 0.4 eV from measured ones on average, and anion vacancies' 0.6 eV; formation energies were 0.5 eV off for Schottky and Frenkel pairs, nearly all in halides, and a like calculation of neutral oxygen vacancies was 0.8 eV off; those tests had no larger supercell."}, "notes": ["The remaining notes are on the crystal's structure and ground state.", "The gap in r²SCAN is typically 20 to 30% too narrow, by our tests."], "caution": "Some of these results are doubtful; see the notes after them.", "structure": {"cell": {"a": 10.61}, "sites": [["Y", "8a", 0, 0, 0], ["Y", "24d", 0.2826, 0, 0.25], ["O", "48e", 0.0983, 0.1408, 0.6299]], "relaxed_in": "r²SCAN", "starting_structure": "a measured one from the Crystallography Open Database"}, "values": {"host_band_gap_eV": 5.65, "stable_charges": null, "transition_levels": [{"charges": "+3/+2", "above_valence_band_eV": null, "below_conduction_band_eV": null}], "formation_energy_with_fermi_level_at_valence_band_top_eV": {"+3": -8.62, "+2": null}, "formation_energy_with_fermi_level_in_mid_gap_eV": -0.14, "growth_for_these_energies": {"favours_the_defect": "most", "chemical_potentials_from_elements_at_0_K_eV": {"Y": 0.0}, "in_equilibrium_with": ["elemental Y"]}, "opposite_growth": {"chemical_potentials_from_elements_at_0_K_eV": {"Y": -8.03}, "in_equilibrium_with": ["O₂ gas at 1000 K and 1 bar"], "adds_to_formation_energy_eV": 8.03}, "unpaired_electrons": {"+3": 0, "+2": 1}}, "ground_state": {"method": "r²SCAN", "program": "our DFT code", "energy_above_hull_meV_per_atom": 0, "magnetic_order": "none"}, "notes_on_the_results": {"notes": ["Charges from +3 to −3 were calculated, in a supercell of 80 atoms whose images lie 10.6 Å apart. There, at one mean-value k-point, away from Γ, VASP relaxed 26 defect structures with PBEsol, and then, with r²SCAN, the best at each charge that the defect held. A relaxation stops, often at its first step in the second functional, once it is predicted to gain under 4 meV more in the first or 8 meV in the second, and that gain is counted. One that runs out of steps may have up to 50 meV left. The size correction (after Kumagai and Oba) uses a static permittivity of 12.8.", "Aligned by the mean electrostatic potential, HSE06's valence-band top lies 0.74 eV below r²SCAN's, and its conduction-band bottom 0.24 eV above r²SCAN's, whose gap is 4.67 eV with the supercell's settings. Unless it is said below, a deep level stays put while those edges move, so its depth changes by that edge's shift.", "With r²SCAN, VASP also relaxed the states that are stable or nearly so in a larger supercell, of 160 atoms whose images lie 15.0 Å apart, and corrected them likewise. That changed their energies by −0.09 eV at +3, +0.01 eV at +2, +0.01 eV at +2 with the electron trapped, +0.04 eV at +1, +0.01 eV at 0, +0.05 eV at −1 and +0.18 eV at −2. The results include those changes, while the structures, the relaxation that follows a capture and any other state's energy are the first cell's. Counting from the valence-band top, the first cell alone gave (+3/+2) at 3.60 eV; (+2/0) unsettled at 4.76 eV; (0/−1) at 4.92 eV; (−1/−2) at 5.31 eV. Not all of that is settled. A still larger cell might move (−1/−2) by up to as much again, either way.", "The charges' crossing (+3/0) lies 4.40 eV above the valence-band top.", "At a charge of +3, it has 6 O at 2.21 to 2.33 Å. At a charge of 0, with one unpaired electron and 40% of the atoms' spin on three Y, it has 6 O at 2.20 to 2.35 Å. At a charge of −1, with four unpaired electrons and 40% of the atoms' spin on five Y, it has 6 O at 2.23 to 2.29 Å. At a charge of −2, with one unpaired electron and 53% of the atoms' spin on six Y, it has 6 O at 2.23 to 2.31 Å. At a charge of +2 the defect has the localised electron. 48% of its orbital is on one Y, with 19% on another Y nearby. The first Y's 6 bonds to O, of 2.16 to 2.51 Å, lengthen by between 0.02 and 0.17 Å.", "The following capture's numbers are only for information, and aren't settled, since the energy of one of its two charges isn't. At a charge of +2 the defect can capture a hole from the valence-band top, which frees 3.69 eV. The atoms then move, by 2.4 amu^½ Å in mass-weighted distance, and give 0.90 eV to phonons, so the emission peaks at 2.79 eV. Of that relaxation, 0.30 eV is the correction for the cell's size, mostly for the ions' polarisation beyond it. The motion and its forces are only those within the cell. By the forces that set off that motion, the phonons' mean energy is 54 meV, and so the Huang–Rhys factor is 17. That makes the band 0.52 eV wide at half its height in the cold, and 0.59 eV at 300 K. The two states' parabolas cross 2.2 eV up, which is the classical barrier to capture without light. Any error in HSE06's gap passes into these energies.", "At a charge of +2 the electron settles deeply on Y, whose empty d levels r²SCAN may put far too low, so that charge's energy and levels aren't settled. At a charge of −2, but for the move of the conduction-band bottom to HSE06's, electrons are bound hardly more deeply than in the perfect crystal, if at all, and may lie on the host. So that charge isn't counted. The closed shell at a charge of +1 came out unstable beside a stable open one, from whose structure it wasn't started. So a lower form or spin of it may have been missed, and its energy and levels aren't settled. Whether a charge more negative than +2 is stable isn't known, since that turns on an energy that this method can't give.", "These numbers aren't settled, and are only for information. The charges that came out stable are +3, +2, 0, −1 and −2. With the Fermi level at the valence-band top, the formation energy came out at −4.92 eV at a charge of +2, −0.01 eV at +1, 4.58 eV at 0, 9.55 eV at −1, 14.98 eV at −2 and 21.01 eV at −3. A localised carrier's energy is from an orbital of the distorted cell without it, and moves with its band edge from r²SCAN to HSE06. Counted from the valence-band top, the runs put the level (+3/+2) at 3.69 eV, the level (+2/0) at 4.75 eV, the level (0/−1) at 4.96 eV and the level (−1/−2) at 5.44 eV.", "O₂ is taken as no richer than at 1000 K and 1 bar, and all else is at 0 K. With the Fermi level less than 2.87 eV above the valence-band top its energy is below zero, so it would form until it had pushed the Fermi level back.", "The size correction reaches 1.7 eV in the first supercell, so the energy at a charge of +3 is less sure. Each charge's spin was chosen in PBEsol, at a k-point that splits degenerate levels, so a higher one may be the true one. Only its likeliest places were calculated, so a lower one may have been missed. Only the nearest neighbours are listed, so longer bonds may be left out. Where Y has a partly filled d shell, its levels are less sure, since r²SCAN misplaces such a shell. HSE06 often makes so wide a gap too narrow, by a few tenths of an eV or, in the widest, by over 2 eV, so levels may lie further from one edge or both than is given, and one just inside the true gap may be missed. The edges' error also passes into the formation energies of charged states, and of those with a shallow or localised carrier.", "The remaining notes are on the crystal's structure and ground state.", "Only estimates put some other structures of this formula higher, so one may still be lower. They rest partly on a stored DFT result in ABINIT's r²SCAN, shifted by a fit to the scale of our DFT code's r²SCAN, and partly on structures that a learned potential relaxed, and DFT didn't."]}, "run_times": {"this_property": ["Our DFT code, r²SCAN single point (40 atoms, 3×3×3 k-mesh): 11 s on 4 vCPUs (Intel Xeon 6975P-C).", "Our DFT code, HSE06 single point with band energies (40 atoms, 2×2×2 k-mesh, bands at 2 k-points): 1.7 min on 16 vCPUs (AMD EPYC).", "Our DFT code, r²SCAN single point with band energies (40 atoms, 32 k-points, bands at 4 k-points): 79 s on 4 vCPUs (AMD EPYC 7R43).", "Our DFT code, r²SCAN DFPT Γ-point phonons, permittivity and Born charges with their ground state (40 atoms, 3×3×3 k-mesh, further k-points of its own for the field's response): 6 s on one H100 GPU.", "pydefect, finite-size charge corrections, 40 runs: 2 to 4 s each on 4 vCPUs, summing to 1.8 min.", "Its runs, timed or not, include those on the perfect crystal, and any on an element, but not those behind its hull of competing phases."]}}